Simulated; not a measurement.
{"formula": "K2Al2Si3O10", "space_group": "Fdd2", "property": "second-order optical susceptibility", "method": {"name": "r²SCAN perturbation theory to third order, for the electrons at low frequency with the ions held", "program": "The DFT code, with our own scripts for the figures over directions", "known_error": "In our tests on 17 crystals with gaps over 1.5 eV in r²SCAN, a main entry was typically 15% from the one measured with infrared light and at worst 3 times it, in NaNO₂, and small entries were far rougher."}, "notes": ["The response has local fields but no excitons, and keeps r²SCAN's own gap, which is about 5.5 eV on its k-mesh, though a mesh can miss the band edges.", "d is half of χ⁽²⁾, in Voigt's notation with x, y and z along a, b and c. Symmetry, and Kleinman's at low frequency, gives the entries that aren't listed, and all change sign in the inverted crystal.", "A powder's d is Kurtz and Perry's root mean square over orientations, which ignores phase matching. The largest d is a size, without its sign.", "Miller's ratio is the powder's d over the cube of the mean linear susceptibility.", "The remaining notes are on the crystal's structure and ground state.", "The gap in r²SCAN is typically 20 to 30% too narrow, by our tests."], "values": {"powder_d_pm_per_V": 0.07, "largest_d_with_pump_and_harmonic_polarised_alike_pm_per_V": 0.14, "light_polarised_for_that_d": "along c", "d_pm_per_V": {"d33": -0.14, "d31": 0.07, "d32": 0.02}, "refractive_indices_for_light_polarised": {"along a": 1.507, "along b": 1.512, "along c": 1.522}, "miller_ratio_pm_per_V": 0.031}, "structure": {"cell": {"a": 16.891, "b": 18.171, "c": 6.496}, "sites": [["K", "16b", 0.0504, 0.1836, 0], ["Al", "16b", 0.035, 0.0977, 0.4847], ["Si", "8a", 0, 0, 0.8671], ["Si", "16b", 0.1063, 0.4716, 0.7427], ["O", "16b", 0.0422, 0.0637, 0.7353], ["O", "16b", 0.0524, 0.1936, 0.476], ["O", "16b", 0.0613, 0.4193, 0.9046], ["O", "16b", 0.0671, 0.4613, 0.5121], ["O", "16b", 0.1015, 0.057, 0.3095]], "relaxed_in": "r²SCAN", "starting_structure": "a calculated one from the Materials Project"}, "ground_state": {"method": "r²SCAN", "program": "dft", "energy_above_hull_meV_per_atom": 23, "magnetic_order": "none"}, "run_times": {"this_property": ["r²SCAN DFPT Raman tensors and χ⁽²⁾ with their ground state (34 atoms, 3×3×3 k-mesh, further k-points of its own for the field's response): 58 s on 16 vCPUs (AMD EPYC)."]}}